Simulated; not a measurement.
{"material": "amorphous Ta₅₀Zr₃₀La₂₀ oxide", "family": "optical oxide films and glasses", "design": {"base": "Ta", "second": "Zr", "second_percent": 30, "third": "La", "third_percent": 20, "fourth": null, "fourth_percent": 0}, "nominal_atomic_percent": {"La": 6.35, "O": 68.25, "Ta": 15.87, "Zr": 9.52}, "method": "One cell of this glass, which learned potentials quenched from the melt and DFT then relaxed. One cell's values scatter about the glass's. Springs kept the hot anions from pairing. So fast a quench leaves more disorder than a real glass has, and the composition may really crystallise or unmix. VASP then calculated the cells in r²SCAN+rVV10 at one k-point, without spin. A cell counts as relaxed if no force is over 0.15 eV/Å. A learned potential proposes how the ions follow a strain or a field, and directions in which it slides are pinned. That can leave one cell's modulus a fifth too high. The moduli are Voigt's averages, an upper bound. Neighbours are counted within 1.32 times the cation's usual distance to its three nearest anions, and their means are over the cations. The mean bond length averages each kind of bond's median. The formation energy is from the elements' crystals and molecules, whose runs had their own cutoff and k-meshes, with no correction. The electrons' responses are plain r²SCAN's. The spectrum is of independent electrons on a finer mesh, with the empty bands raised by HSE06's shift. Tauc's line is fitted where α is 30,000 to 200,000 per cm, and no gap is given where it ends well below the cells' lowest transitions. The index is at 633 nm, from ε∞ in a finite field, with that spectrum's dispersion.", "check_against_measurements": {"summary": "Against measurements on dense films and bulk glasses of oxides and oxynitrides, this method's mean error, and its root-mean-square error in a change, were: density 1% low and 5% (45 cases); Young's modulus 18% low and 21% (29 cases); index 1% high and 3% (34 cases); dielectric constant κ 3% low and 37% (76 cases); Tauc gap 13% low and 23% (31 cases, and 1 with no value). Over amorphous materials of all sorts, they were 1% high and 2% for 50 bond lengths, and 1% high and 13% for 53 coordination numbers. No formation energy or thermal conductivity was compared.", "properties": {"density": {"bar": "met", "least_change_taken_as_resolved": "12%"}, "Young's modulus": {"bar": "missed, with an error in a change of 21% (23% among films), against a bar of 11% and 64% for predicting no change", "least_change_taken_as_resolved": "26%"}, "refractive index": {"bar": "missed, with an error in a change of 4.1% among films, against a bar of 3.5% and 19% for predicting no change", "least_change_taken_as_resolved": "7%"}, "dielectric constant κ": {"bar": "missed, with an error in a change of 37% (45% among films), against a bar of 15% and 90% for predicting no change", "least_change_taken_as_resolved": "57%"}, "Tauc gap": {"bar": "missed, with an error in a change of 23%, against a bar of 9% and 39% for predicting no change", "least_change_taken_as_resolved": "26%"}, "mean bond length": {"bar": "missed, with an error in a change of 2.7% among films, against a bar of 2% and 22% for predicting no change", "least_change_taken_as_resolved": "4%"}, "mean coordination number": {"bar": "missed, with an error in a change of 13% (15% among films), against a bar of 10% and 69% for predicting no change", "least_change_taken_as_resolved": "17%"}}}, "known_limit": "In the comparison with measurements, five of nine films with much La or Zr had a calculated κ of 1.6 to 1.8 times the measured one, though two of LaLuO₃ had a third too little. So a rise in κ that comes from adding either may not be real.", "atoms_in_the_cell": {"La": 7, "O": 66, "Ta": 15, "Zr": 9}, "density_g_per_cm3": 6.774, "youngs_modulus_gpa": 99.103, "mean_coordination": 6.29, "mean_bond_length_angstrom": 2.175, "formation_energy_ev_per_atom": -3.383, "static_dielectric_constant": 20.806, "refractive_index": 2.09, "tauc_gap_ev": 4.882, "bulk_modulus_gpa": 87.03, "shear_modulus_gpa": 37.819, "electronic_dielectric_constant": 4.209, "hse06_gap_between_levels_at_gamma_ev": 4.77, "failures": [], "structure_from_the_learned_potential": {"cubic_cell_side_angstrom": 11.146, "positions_angstrom": {"La": [[5.733, 9.702, 0.629], [0.982, 7.934, 10.191], [6.438, 0.224, 5.37], [7.428, 1.93, 8.661], [4.268, 3.511, 4.213], [1.538, 4.036, 0.659], [8.743, 4.158, 5.807]], "O": [[10.734, 7.034, 5.369], [1.974, 9.41, 0.713], [3.281, 10.779, 7.096], [5.759, 2.983, 10.392], [7.95, 9.267, 1.391], [5.231, 5.824, 3.283], [1.575, 0.118, 2.921], [0.562, 0.306, 0.393], [7.337, 8.969, 4.55], [10.562, 8.63, 0.724], [8.176, 4.13, 10.148], [6.437, 0.879, 0.831], [6.788, 10.316, 9.389], [8.183, 8.281, 10.188], [11.1, 8.937, 3.361], [7.504, 0.251, 3.234], [10.679, 2.883, 10.542], [9.736, 3.126, 8.157], [10.077, 6.158, 10.827], [0.763, 0.421, 5.559], [1.716, 10.052, 9.121], [2.248, 6.313, 5.679], [8.249, 1.832, 6.287], [5.569, 6.719, 6.834], [9.39, 10.561, 5.045], [2.494, 6.344, 0.145], [3.779, 0.071, 1.318], [0.938, 6.805, 8.115], [5.777, 0.899, 7.526], [2.888, 2.255, 0.244], [4.763, 5.155, 0.525], [4.404, 0.368, 10.071], [4.015, 4.297, 6.586], [7.426, 6.272, 5.093], [6.907, 4.036, 1.777], [8.669, 10.942, 7.602], [1.22, 3.403, 7.039], [4.286, 0.838, 4.386], [11.062, 0.773, 7.791], [8.681, 2.304, 1.813], [4.698, 7.621, 1.018], [8.846, 7.383, 2.678], [1.869, 1.556, 9.214], [8.785, 4.56, 3.643], [3.552, 5.634, 8.689], [7.44, 6.286, 0.812], [6.762, 3.999, 7.421], [4.431, 8.661, 9.594], [10.011, 10.975, 2.181], [2.416, 7.196, 2.975], [8.367, 8.14, 7.186], [5.823, 9.362, 6.712], [2.067, 2.741, 4.34], [5.974, 5.772, 9.51], [0.895, 9.006, 6.538], [0.738, 4.494, 9.283], [0.271, 2.435, 2.158], [4.983, 2.442, 2.138], [9.54, 5.741, 7.947], [10.329, 8.976, 8.81], [5.122, 9.696, 2.982], [2.946, 4.562, 2.393], [2.708, 9.427, 4.439], [9.128, 0.273, 10.324], [10.312, 2.248, 4.899], [6.561, 2.605, 4.235]], "Ta": [[0.732, 1.689, 3.869], [0.49, 2.586, 8.544], [7.0, 1.928, 2.507], [4.725, 1.774, 0.392], [3.79, 6.263, 2.129], [6.54, 4.661, 0.048], [6.958, 7.901, 6.053], [8.705, 9.966, 9.224], [9.861, 4.762, 9.502], [9.838, 0.771, 6.166], [8.849, 7.655, 0.673], [5.31, 5.137, 7.691], [3.609, 10.645, 3.317], [0.504, 9.952, 1.843], [1.479, 10.623, 7.237]], "Zr": [[10.425, 7.561, 7.195], [7.501, 5.792, 3.051], [10.046, 1.453, 0.719], [1.413, 7.838, 4.654], [2.078, 5.265, 7.306], [4.279, 6.786, 10.292], [2.366, 0.104, 10.693], [4.988, 10.345, 8.321], [8.839, 9.533, 3.26]]}}, "structure_relaxed_by_dft": {"cubic_cell_side_angstrom": 11.09, "positions_angstrom": {"La": [[5.726, 9.693, 0.625], [0.994, 7.863, 10.142], [6.431, 0.235, 5.34], [7.394, 1.917, 8.63], [4.239, 3.498, 4.212], [1.468, 4.059, 0.717], [8.73, 4.148, 5.783]], "O": [[10.659, 6.967, 5.344], [2.015, 9.349, 0.733], [3.272, 10.725, 7.011], [5.689, 3.006, 10.288], [7.936, 9.227, 1.358], [5.199, 5.804, 3.298], [1.58, 0.126, 2.914], [0.564, 0.264, 0.377], [7.294, 8.907, 4.518], [10.536, 8.593, 0.719], [8.173, 4.066, 10.132], [6.421, 0.946, 0.78], [6.731, 10.241, 9.339], [8.156, 8.202, 10.109], [11.033, 8.896, 3.364], [7.468, 0.257, 3.184], [10.692, 2.81, 10.453], [9.701, 3.095, 8.108], [10.072, 6.113, 10.788], [0.738, 0.434, 5.547], [1.755, 9.926, 9.07], [2.245, 6.264, 5.645], [8.185, 1.84, 6.258], [5.487, 6.676, 6.775], [9.323, 10.5, 5.025], [2.488, 6.317, 0.188], [3.763, 0.105, 1.314], [0.906, 6.761, 8.068], [5.733, 0.899, 7.497], [2.821, 2.271, 0.166], [4.756, 5.162, 0.544], [4.394, 0.379, 10.024], [3.977, 4.24, 6.58], [7.391, 6.21, 5.09], [6.855, 4.008, 1.767], [8.579, 10.887, 7.537], [1.196, 3.366, 7.009], [4.268, 0.857, 4.395], [10.961, 0.73, 7.786], [8.658, 2.325, 1.794], [4.704, 7.607, 1.03], [8.818, 7.35, 2.659], [1.917, 1.422, 9.028], [8.781, 4.551, 3.596], [3.529, 5.608, 8.671], [7.426, 6.237, 0.804], [6.75, 3.991, 7.393], [4.385, 8.64, 9.57], [9.982, 10.935, 2.191], [2.368, 7.188, 2.95], [8.29, 8.12, 7.191], [5.765, 9.31, 6.673], [2.016, 2.77, 4.324], [5.972, 5.771, 9.467], [0.872, 8.965, 6.502], [0.758, 4.462, 9.233], [0.266, 2.416, 2.127], [4.931, 2.428, 2.127], [9.459, 5.721, 7.913], [10.301, 8.963, 8.764], [5.121, 9.664, 2.988], [2.935, 4.548, 2.392], [2.7, 9.385, 4.432], [9.056, 0.274, 10.265], [10.229, 2.241, 4.865], [6.525, 2.617, 4.216]], "Ta": [[0.707, 1.679, 3.85], [0.507, 2.525, 8.528], [6.964, 1.949, 2.472], [4.661, 1.804, 0.363], [3.769, 6.26, 2.13], [6.521, 4.635, 0.023], [6.896, 7.856, 6.026], [8.641, 9.895, 9.157], [9.838, 4.723, 9.436], [9.777, 0.766, 6.152], [8.829, 7.596, 0.662], [5.276, 5.101, 7.668], [3.597, 10.608, 3.313], [0.526, 9.877, 1.836], [1.477, 10.581, 7.221]], "Zr": [[10.349, 7.541, 7.158], [7.466, 5.764, 3.044], [9.983, 1.409, 0.711], [1.393, 7.799, 4.646], [2.063, 5.22, 7.275], [4.277, 6.767, 10.256], [2.367, 0.068, 10.624], [4.928, 10.295, 8.265], [8.792, 9.489, 3.246]]}}, "run_times": ["melt and quench on the learned potential PET-MAD-S 1.6 (with VASP's single points, to correct its pressure), 6 runs (97 to 101 atoms): 4,905 to 8,848 s each on 4 vCPUs (Intel Xeon).", "r²SCAN+rVV10 relaxation in VASP, 6 runs (97 to 101 atoms): 919 to 4,684 s each on 16 vCPUs (AMD EPYC, Intel Xeon).", "r²SCAN response to a field in VASP, 4 runs (97 to 101 atoms): 2,140 to 3,490 s each on 16 vCPUs (AMD EPYC, Intel Xeon).", "r²SCAN+rVV10 force constants in VASP, 4 runs (97 to 101 atoms): 705 to 1,678 s each on 16 vCPUs (AMD EPYC, Intel Xeon).", "r²SCAN+rVV10 elastic constants in VASP, 6 runs (97 to 101 atoms): 1,112 to 2,166 s each on 16 vCPUs (AMD EPYC, Intel Xeon).", "HSE06 levels in VASP, 4 runs (97 to 101 atoms): 347 to 577 s each on 16 vCPUs (AMD EPYC, Intel Xeon).", "r²SCAN optical spectrum in VASP, 4 runs (97 to 101 atoms): 668 to 1,876 s each on 16 vCPUs (AMD EPYC, Intel Xeon)."]}